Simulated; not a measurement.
{"formula": "Ba2ScAlSe5", "space_group": "Cmc2_1", "property": "relaxed structure and formation energy", "method": {"name": "r²SCAN+rVV10", "program": "dft", "known_error": "On compounds with a large volume per atom in our tests, it missed measured formation enthalpies by 0.06 eV per atom and volumes by 1.7% on average. Its competing phases and elements may have used any of our builds. Put on one zero, their energies agreed within 0.13 meV per atom in nine of ten, but about one magnetic run in fifty ended in another state."}, "notes": ["A learned potential took the relaxation's first steps, and DFT finished it. No distortion of lower symmetry was looked for, except any that an order of spins or orbitals brings, so the crystal may be unstable against one.", "The hull is built from a list of measured and predicted phases of these elements, in the same method. Most of those were relaxed by a learned potential and then loosely by DFT, which in a few left the potential's cell as it was.", "In our tests the cohesive energies of 22 transition metals missed by 0.4 eV per atom on average, and a compound carries its elements' errors in proportion.", "A label such as Ba1 counts that element's sites, in the structure's order.", "The formation energy is relative to bcc Ba, hcp Sc (ferromagnetic in r²SCAN+rVV10, unlike the real metal; the moments lower that metal by about 40 meV per Sc atom), fcc Al and trigonal Se.", "Our list of phases has no other structure of this formula, so none was compared.", "The gap in r²SCAN+rVV10 is typically 20 to 30% too narrow, by our tests."], "structure": {"cell": {"a": 4.107, "b": 18.557, "c": 13.191}, "sites": [["Ba", "4a", 0, 0.1207, 0], ["Ba", "4a", 0, 0.1304, 0.3662], ["Sc", "4a", 0, 0.2075, 0.661], ["Al", "4a", 0, 0.4378, 0.2542], ["Se", "4a", 0, 0.0498, 0.6521], ["Se", "4a", 0, 0.2955, 0.0291], ["Se", "4a", 0, 0.3124, 0.306], ["Se", "4a", 0, 0.3462, 0.6806], ["Se", "4a", 0, 0.5, 0.4079]], "relaxed_in": "r²SCAN+rVV10", "before_relaxation": {"source": "a calculated one from the Alexandria database", "space_group": "Cmc2_1", "cell": {"a": 4.15, "b": 18.949, "c": 13.335}, "sites": [["Ba", "4a", 0, 0.1222, 0], ["Ba", "4a", 0, 0.1285, 0.3676], ["Sc", "4a", 0, 0.2085, 0.6611], ["Al", "4a", 0, 0.4344, 0.2531], ["Se", "4a", 0, 0.0537, 0.6509], ["Se", "4a", 0, 0.2952, 0.0295], ["Se", "4a", 0, 0.311, 0.3055], ["Se", "4a", 0, 0.3454, 0.6814], ["Se", "4a", 0, 0.4975, 0.4056]]}}, "values": {"formation_energy_eV_per_atom": -1.955, "energy_above_hull_meV_per_atom": 9, "cohesive_energy_eV_per_atom": 4.83, "band_gap_eV": 1.85, "gap_is_direct": false, "least_direct_gap_eV": 2.0, "density_g_per_cm3": 4.9, "volume_Å3_per_atom": 27.93, "magnetic_order": "none", "dimensions_of_bonding": 3, "is_polar": true, "nearest_neighbours_Å": {"Al–Se": 2.33, "Sc–Se": 2.59, "Ba–Se": 3.2}, "neighbours": {"Ba1": "8 Se at 3.20 to 3.75 Å", "Ba2": "8 Se (7 at 3.22 to 3.47 and 1 at 4.06 Å) [1 more Se at 4.38 Å]", "Sc": "6 Se at 2.59 to 2.93 Å [ScSe₆ octahedron, uneven bonds, angles 83 to 99°]", "Al": "4 Se (1 at 2.33, 1 at 2.43 and 2 at 2.47 Å) [AlSe₄ tetrahedron, angles 103 to 115°]", "Se1": "2 Al at 2.47 Å (113° apart), 1 Sc at 2.93 Å and 2 Ba at 3.75 and 4.06 Å", "Se2": "2 Sc at 2.69 Å (99° apart) and 3 Ba (1 at 3.27 and 2 at 3.28 Å)", "Se3": "1 Al at 2.43 Å, 2 Sc at 2.83 Å and 3 Ba (1 at 3.47 and 2 at 3.51 Å)", "Se4": "1 Sc at 2.59 Å and 4 Ba (2 at 3.20 and 2 at 3.23 Å)", "Se5": "1 Al at 2.33 Å and 4 Ba (2 at 3.22 and 2 at 3.27 Å)"}, "shortest_distances_of_other_pairs_Å": {"Sc–Al": 3.6, "Ba–Al": 3.99}, "lowest_mixture_of_other_formulas": [{"formula": "Ba5Al2Se8", "space_group": "Cmce", "share_of_atoms": 0.417, "formation_energy_eV_per_atom": -2.004, "structure_is_by_analogy": true}, {"formula": "BaSc2Se4", "space_group": "Pnma", "share_of_atoms": 0.389, "formation_energy_eV_per_atom": -2.143, "structure_is_by_analogy": true}, {"formula": "BaAl2Se4", "space_group": "Cccm", "share_of_atoms": 0.194, "formation_energy_eV_per_atom": -1.517, "structure_is_from": "the Materials Project"}], "energy_above_that_mixture_meV_per_atom": 9}, "notes_on_the_results": {"notes": ["Through its 8 Se, Ba1 shares faces with 3 Ba, edges with 3 Ba, 3 Sc and 2 Al, and corners with 4 Ba, 3 Sc and 2 Al. Through its 8 Se, Ba2 shares faces with 3 Ba and 1 Sc, edges with 3 Ba and 2 Sc, and corners with 4 Ba, 2 Sc and 5 Al. Through its 6 Se, Sc shares a face with 1 Ba, edges with 5 Ba, 2 Sc and 2 Al, and corners with 5 Ba. Through its 4 Se, Al shares edges with 2 Ba and 2 Sc, and corners with 7 Ba and 2 Al (Al–Se–Al 113°).", "The relaxed crystal is itself among the listed phases, one from Alexandria.", "No moments survive from a start with parallel spins.", "The band gap is indirect, from Γ to the zone-boundary point k = (0, 1, 0). The least direct gap lies at Γ. Here k is in the reciprocal axes of the conventional cell."]}, "run_times": {"relaxation_and_ground_state": ["The learned potential PET-MAD, first guess at the structure, which DFT may not use (18 atoms): 14 s on 4 vCPUs (AMD EPYC).", "r²SCAN+rVV10 single point (18 atoms, 20 k-points, spin-polarised): 38 s on 4 vCPUs (AMD EPYC).", "r²SCAN+rVV10 single point (18 atoms, 80 k-points): 22 s on 16 vCPUs (AMD EPYC).", "r²SCAN+rVV10 relaxation (18 atoms, 20 k-points, 5 steps): 17 s on 16 vCPUs (AMD EPYC).", "r²SCAN+rVV10 single point with band energies (18 atoms, 20 k-points, bands at 48 k-points): 25 s on 16 vCPUs (AMD EPYC).", "r²SCAN+rVV10 single point with band energies (18 atoms, 20 k-points, bands at 8 k-points): 31 s on 4 vCPUs (AMD EPYC).", "Together these used 23 vCPU-minutes."]}}